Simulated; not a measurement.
{"formula": "FeSO4", "space_group": "Cmcm", "property": "electric field gradients and quadrupole couplings", "method": {"name": "r²SCAN+U (U = 2.5 eV on Fe)", "program": "dft", "known_error": "In our tests on 74 crystals, none a known magnet or with a U, 83 quadrupole couplings lay typically 10% from the measured ones, but small ones can be far off, and in four salts with nearly degenerate d orbitals Fe's Mössbauer splittings were mostly 1.6 to 3 times too large."}, "notes": ["The gradients are for atoms at rest. Vzz is the tensor's principal value of largest size. A coupling is the size of eQVzz/h, for the isotope's tabulated quadrupole moment Q (Stone, IAEA, INDC(NDS)-0833, 2021). A site's number counts its element's sites in the structure's order.", "The gradients are those of the magnetic state, whose order, uneven filling of the orbitals or slight distortion can give a site a gradient or an asymmetry that the structure's symmetry forbids. Where it makes a site's atoms differ, the largest is given. An NQR line leaves out the hyperfine field of that order, which would split it.", "The remaining notes are on the crystal's structure and ground state.", "In our tests on oxides, the gap in r²SCAN with a U missed measured ones by 0.5 eV on average, and was about as often too wide as too narrow.", "r²SCAN+U can choose the wrong magnetic order, or give one to a crystal that really has none."], "caution": "The crystal's structure or ground state is in some doubt; see the notes after the results.", "structure": {"cell": {"a": 5.274, "b": 8.015, "c": 6.606}, "sites": [["Fe", "4a", 0, 0, 0], ["S", "4c", 0, 0.349, 0.25], ["O", "8f", 0, 0.2483, 0.0651], ["O", "8g", 0.2312, 0.4571, 0.25]], "relaxed_in": "r²SCAN+U (U = 2.5 eV on Fe)", "starting_structure": "a calculated one from the Materials Project"}, "values": {"sites": {"Fe": {"Vzz_1e21_V_per_m2": 16.9, "asymmetry": 0.38}, "S": {"Vzz_1e21_V_per_m2": 0.42, "asymmetry": 0.6, "isotope": "33S", "quadrupole_coupling_size_MHz": 0.705, "highest_NQR_line_MHz": 0.373}, "O1": {"Vzz_1e21_V_per_m2": 14.1, "asymmetry": 0.24, "Vzz_axis": "towards a neighbouring S", "isotope": "17O", "quadrupole_coupling_size_MHz": 8.72, "highest_NQR_line_MHz": 2.59}, "O2": {"Vzz_1e21_V_per_m2": 14.3, "asymmetry": 0.27, "Vzz_axis": "towards a neighbouring S", "isotope": "17O", "quadrupole_coupling_size_MHz": 8.85, "highest_NQR_line_MHz": 2.62}}}, "ground_state": {"method": "r²SCAN+U", "program": "dft", "energy_above_hull_meV_per_atom": 0, "magnetic_order": "antiferromagnetic"}, "notes_on_the_results": {"notes": ["By Löwdin's projections, O1's p orbital along the axis of Vzz holds 1.47 electrons, and the two across it 1.80 each on average; O2's p orbital along the axis of Vzz holds 1.46 electrons, and the two across it 1.81 each on average. These counts move charge from anions to cations, so they compare only between sites with like neighbours, and to about 0.03 electron. In our tests such counts followed large changes of a gradient, but not always those of about 10%.", "The remaining notes are on the crystal's structure and ground state.", "The electrons with a U may settle in several states, and this is the lowest that a search found in this cell."]}, "run_times": {"this_property": ["r²SCAN+U single point with electric field gradients (24 atoms, 144 k-points, spin-polarised): 16 s on 16 vCPUs (AMD EPYC).", "r²SCAN+U single point (24 atoms, 144 k-points, spin-polarised): 25 s on 16 vCPUs (AMD EPYC).", "Together these used 11 vCPU-minutes."]}}